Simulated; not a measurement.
{"formula": "CrSBr", "space_group": "Pmmn", "property": "magnetic ordering temperature, exchange couplings and magnons", "method": {"name": "r²SCAN+rVV10 fit to collinear orders' energies, with a classical Monte Carlo", "program": "The DFT code and UppASD 6.0.2", "known_error": "On insulators in our tests, it came within a quarter of the measured ordering temperature for 8 of 17, and was mostly too high."}, "notes": ["These values belong to the calculated collinear order, which may well not be the real one, and another order would have others.", "The couplings are from the energies of collinear orders, with the relaxed crystal held. 17 runs were made, in cells of up to 24 atoms. The k-meshes have 36 to 140 points.", "The Curie–Weiss temperature is much rougher than an ordering temperature, and can have the wrong sign where couplings compete.", "A coupling's neighbours are the number of such pairs that an atom of its first site has, on average.", "With the same couplings, quantum spins S would have mean-field and Curie–Weiss temperatures (S + 1)/S times as large as these classical ones.", "For Cr, Mn, Fe and Ni, r²SCAN's couplings are about 1.2 to 2.2 times too strong (judging by Alaei et al., arXiv:2504.15764). Classical spins order too low, which partly hides that in the temperature.", "The remaining notes are on the crystal's structure and ground state.", "Without a U, the gap in r²SCAN+rVV10 of a compound with moments on an open d shell can be several times too narrow.", "r²SCAN+rVV10 can choose the wrong magnetic order, or give one to a crystal that really has none."], "caution": "Some of these results are doubtful; see the notes after them.", "values": {"curie_temperature_K": 172, "mean_field_temperature_K": 330, "curie_weiss_temperature_K": 330, "model_keeps_the_order": true, "magnon_bandwidth_meV": 81, "mean_spins_with_what_they_induce_μB": {"Cr": 3.0}, "chief_couplings": [{"pair": "Cr–Cr", "distance_Å": 3.53, "neighbours": 2, "J_meV": 9.0}, {"pair": "Cr–Cr", "distance_Å": 3.58, "neighbours": 4, "J_meV": 12.3}, {"pair": "Cr–Cr", "distance_Å": 4.74, "neighbours": 2, "J_meV": 7.9}, {"pair": "Cr–Cr", "distance_Å": 6.14, "neighbours": 4, "J_meV": 1.2}, {"pair": "Cr–Cr", "distance_Å": 7.05, "neighbours": 2, "J_meV": -1.2}]}, "measured": ["Measured on CrSBr (Pmmn): Curie temperature 145.8 K (exfoliated monolayer, second harmonic generation).", "Measured on CrSBr (Pmmn): Curie temperature 146.5 K (monolayer, temperature-dependent SHG).", "Measured: highest magnon energy 45 meV (roughly, by inelastic neutron scattering, on single crystals)."], "structure": {"origin_choice": 2, "cell": {"a": 3.527, "b": 4.744, "c": 7.961}, "sites": [["Cr", "2a", 0.25, 0.25, 0.1268], ["S", "2b", 0.25, 0.75, 0.0757], ["Br", "2b", 0.25, 0.75, 0.6498]], "relaxed_in": "r²SCAN+rVV10", "starting_structure": "a calculated one from the Materials Project"}, "ground_state": {"method": "r²SCAN+rVV10", "program": "dft", "energy_above_hull_meV_per_atom": 0, "magnetic_order": "ferromagnetic", "kind_of_order_is_decided_in_this_method": false}, "notes_on_the_results": {"notes": ["They are fitted to E = −Σ J e·e over pairs of unit vectors, so a positive J favours parallel spins. There are 7 couplings, out to 7.1 Å, which take in those of longer bonds. Of the couplings, 2 are too small to tell from none, and taken as none. The fit misses the energies by 0.17 meV per spin, where those energies span 61 meV per spin.", "All of one atom's couplings add up to: Cr +85.2 meV.", "In the model this order is stable against every small turn, so no spiral, canting or other order lies lower.", "In one direction its order has next to no stiffness, since its layers or chains are hardly coupled or since couplings cancel, and a lone layer or chain of such spins never quite orders. So the Monte Carlo's figure is only an estimate: the temperature at which the order spreads across the finite sample that was simulated, or across one of its layers. Whether and where the real crystal orders would depend on its anisotropy and on quantum fluctuations, which are left out.", "The magnons are from linear spin-wave theory without anisotropy, and some spins twist almost freely, at least in one direction, so no stiffness is given for the long waves.", "The remaining notes are on the crystal's structure and ground state.", "The magnetic order is undecided, since the lowest states are too close to rank with confidence.", "The gap depends on the order: in r²SCAN+rVV10 and on the same k-points, another state, with opposed spins and no net moment, has a gap that is 0.17 eV wider."]}, "run_times": {"this_property": ["r²SCAN+rVV10 single point, 8 runs (spin-polarised): from 7 s (12 atoms, 72 k-points) to 19 s (12 atoms, 70 k-points) on 4 vCPUs (AMD EPYC), summing to 1.7 min.", "r²SCAN+rVV10 single point, 9 runs (spin-polarised): from 7 s (12 atoms, 72 k-points) to 12 s (24 atoms, 36 k-points) on 16 vCPUs (AMD EPYC), summing to 85 s.", "UppASD, classical Heisenberg Monte Carlo temperature scan with the model's ground state and spin waves (2 spins and 14 couplings per cell, supercells of some thousands of spins): 44 s on 16 vCPUs (AMD EPYC).", "Together these used 41 vCPU-minutes."]}}